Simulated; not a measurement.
{"material": "amorphous Ga₀.₉Mg₀.₁O₁.₄₅ on Ge", "family": "amorphous insulators on silicon, germanium and other cubic channels", "design": {"channel": "Ge", "host": "Ga", "guest": "Mg", "share": 0.1, "nitrogen": 0}, "what": "one periodic stack of amorphous Ga₀.₉Mg₀.₁O₁.₄₅ and Ge(001), with two interfaces", "formula": "Ga56Mg6Ge88O106", "method": "A stack is periodic, with two abrupt interfaces on Ge(001), and has no native oxide, interlayer, hydrogen or fixed charge. The insulator has just enough extra anions to take the electrons of the faces' cut bonds. The insulator was melted and quenched between the faces by the learned potential PET-MAD, with every mass set to 25 u, under restraints that keep the channel whole, its back bonds free of anions, the anions apart and the film unpolarised. Then r²SCAN relaxed it for up to about eight steps at one k-point, with the channel's inner planes held, and lined up the two sides by the potentials at their atoms. The insulator's edges are medians over 6 cells of the glass alone, which PET-MAD quenched and r²SCAN relaxed. They are from PBE0 with 1/ε∞ of exact exchange, in one snapshot of PET-MAD's zero-point and 300 K vibrations. The channel's edges are HSE06's at r²SCAN's lattice, with the valence edge raised as spin–orbit coupling raises r²SCAN's. The code is our DFT code, but for the channel's lattice and spin–orbit shift and the glass's ε∞, which are VASP's.", "check_against_measurements": {"summary": "This method failed its check, against internal photoemission from one group on 12 channels and photoemission from seven groups on silicon. Between channels, a change in the insulator's conduction edge over the channel's valence edge was 0.68 eV off (root mean square), where 0.5 was allowed and predicting no change gives 0.70. A change of insulator was 0.69 eV off for electrons, against 0.64, and 0.87 for holes, against 0.92. Without silica, both were about twice as far off as predicting no change. Against internal photoemission, the conduction edges of insulators other than silica lay 0.5 eV too low on silicon, on average, and 0.5 eV too high on germanium. Barriers for holes were 0.7 eV too high on average, and Al₂O₃'s and HfO₂'s on silicon 0.9 to 2.3 eV too high. Nine of the alloy channels weren't compared, SiGe among them. The channel's gap, which the barrier for electrons subtracts, is unchecked, as are the density, the permittivity and the bonds.", "properties": {}}, "caveats": ["The potential feels no long-range field, and it sets where the ions near the interface end up, and so the interface's dipole. Melting eight pairs again in r²SCAN moved their mean barriers by up to 0.7 eV, and the standard errors leave that out.", "A stack has a gap if r²SCAN gives it over 0.3 eV at its one k-point. The others are averaged in, and the mean is unsound if they are the majority.", "By our own rule, a cell is partly crystallised if its cations' strongest Bragg peak is over half a perfect crystal's. Glassy ones have 0.15 to 0.4 of it, and some lie between.", "The hybrid's gaps of these glasses can miss those of real films by about 2 eV either way. Silica's is 9.9 eV against a measured 8.9 (Afanas'ev and Stesmans, 2000)."], "this_stack": {"electron_barrier_ev": 0.082, "hole_barrier_ev": 4.128, "r2scan_gap_at_one_k_point_ev": 0.432}, "mean_of_all_stacks": {"electron_barrier_ev": 0.499, "hole_barrier_ev": 3.71, "percent_with_a_gap": 90.0}, "partly_crystallised": false, "strongest_bragg_peak_of_the_cations": 0.136, "mean_atom_of_the_channel_faces": {"bonds_to_insulator_anions": 2.062, "bonds_to_insulator_cations": 0.062, "bonds_along_the_face": 0.0, "share_with_under_four_bonds": 0.0}, "largest_force_left_ev_angstrom": 0.048, "quench_ps": 14.7, "structure_from_learned_potential": {"lattice_angstrom": [[11.361, 0.0, 0.0], [0.0, 11.361, 0.0], [0.0, 0.0, 33.223]], "sites_fractional": [["Ge", 0.9718, 0.0014, 0.4252], ["Ge", 0.2734, 0.2395, 0.4278], ["Ge", 0.9849, 0.4784, 0.4296], ["Ge", 0.2821, 0.7729, 0.4278], ["Ge", 0.4966, 0.9751, 0.4271], ["Ge", 0.7751, 0.2622, 0.4302], ["Ge", 0.4682, 0.4638, 0.4366], ["Ge", 0.7859, 0.7729, 0.4275], ["Ge", 0.1267, 0.3625, 0.3888], ["Ge", 0.388, 0.1165, 0.3833], ["Ge", 0.1278, 0.8839, 0.389], ["Ge", 0.377, 0.6175, 0.3874], ["Ge", 0.624, 0.3733, 0.3911], ["Ge", 0.8642, 0.1268, 0.38], ["Ge", 0.6313, 0.8644, 0.3848], ["Ge", 0.8847, 0.6233, 0.3856], ["Ge", 0.0013, 0.2497, 0.3423], ["Ge", 0.2509, 0.0009, 0.3428], ["Ge", 0.0065, 0.7531, 0.3439], ["Ge", 0.2463, 0.4948, 0.3447], ["Ge", 0.5056, 0.2523, 0.3434], ["Ge", 0.7429, 0.9958, 0.3408], ["Ge", 0.5015, 0.743, 0.3432], ["Ge", 0.7479, 0.5017, 0.3451], ["Ge", 0.125, 0.125, 0.2992], ["Ge", 0.375, 0.375, 0.2992], ["Ge", 0.125, 0.625, 0.2992], ["Ge", 0.375, 0.875, 0.2992], ["Ge", 0.625, 0.125, 0.2992], ["Ge", 0.875, 0.375, 0.2992], ["Ge", 0.625, 0.625, 0.2992], ["Ge", 0.875, 0.875, 0.2992], ["Ge", 0.0, 0.0, 0.2565], ["Ge", 0.25, 0.25, 0.2565], ["Ge", 0.0, 0.5, 0.2565], ["Ge", 0.25, 0.75, 0.2565], ["Ge", 0.5, 0.0, 0.2565], ["Ge", 0.75, 0.25, 0.2565], ["Ge", 0.5, 0.5, 0.2565], ["Ge", 0.75, 0.75, 0.2565], ["Ge", 0.125, 0.375, 0.2137], ["Ge", 0.375, 0.125, 0.2137], ["Ge", 0.125, 0.875, 0.2137], ["Ge", 0.375, 0.625, 0.2137], ["Ge", 0.625, 0.375, 0.2137], ["Ge", 0.875, 0.125, 0.2137], ["Ge", 0.625, 0.875, 0.2137], ["Ge", 0.875, 0.625, 0.2137], ["Ge", 0.0, 0.25, 0.171], ["Ge", 0.25, 0.0, 0.171], ["Ge", 0.0, 0.75, 0.171], ["Ge", 0.25, 0.5, 0.171], ["Ge", 0.5, 0.25, 0.171], ["Ge", 0.75, 0.0, 0.171], ["Ge", 0.5, 0.75, 0.171], ["Ge", 0.75, 0.5, 0.171], ["Ge", 0.125, 0.125, 0.1282], ["Ge", 0.375, 0.375, 0.1282], ["Ge", 0.125, 0.625, 0.1282], ["Ge", 0.375, 0.875, 0.1282], ["Ge", 0.625, 0.125, 0.1282], ["Ge", 0.875, 0.375, 0.1282], ["Ge", 0.625, 0.625, 0.1282], ["Ge", 0.875, 0.875, 0.1282], ["Ge", 0.0045, 0.0004, 0.0869], ["Ge", 0.2609, 0.2431, 0.0828], ["Ge", 0.0014, 0.5038, 0.0852], ["Ge", 0.2497, 0.7495, 0.0838], ["Ge", 0.4967, 0.0011, 0.0834], ["Ge", 0.7544, 0.2478, 0.0865], ["Ge", 0.5019, 0.4954, 0.0827], ["Ge", 0.7523, 0.7457, 0.0852], ["Ge", 0.1371, 0.3824, 0.0471], ["Ge", 0.3843, 0.1193, 0.033], ["Ge", 0.1232, 0.88, 0.043], ["Ge", 0.376, 0.6255, 0.0408], ["Ge", 0.6342, 0.3619, 0.0408], ["Ge", 0.8884, 0.131, 0.0456], ["Ge", 0.6269, 0.8729, 0.0447], ["Ge", 0.8787, 0.6272, 0.04], ["Ge", 0.0041, 0.2741, 0.0048], ["Ge", 0.2554, 0.9762, 0.9941], ["Ge", 0.9694, 0.7901, 0.9997], ["Ge", 0.2579, 0.4914, 0.999], ["Ge", 0.563, 0.2019, 0.9934], ["Ge", 0.7647, 0.9971, 0.0089], ["Ge", 0.5255, 0.7292, 0.0018], ["Ge", 0.773, 0.4795, 0.9994], ["Ga", 0.1095, 0.8342, 0.6973], ["O", 0.6368, 0.3619, 0.8683], ["Ga", 0.0678, 0.3222, 0.7797], ["O", 0.3176, 0.5493, 0.7885], ["Ga", 0.6037, 0.7466, 0.7293], ["O", 0.0633, 0.1229, 0.5371], ["O", 0.6122, 0.4913, 0.6346], ["O", 0.1751, 0.5863, 0.8685], ["Ga", 0.0484, 0.5265, 0.6238], ["O", 0.2608, 0.8318, 0.6755], ["O", 0.5083, 0.4933, 0.9202], ["O", 0.4233, 0.7539, 0.8733], ["O", 0.2155, 0.7874, 0.9067], ["O", 0.805, 0.0465, 0.5276], ["O", 0.9162, 0.8204, 0.7888], ["O", 0.6725, 0.8445, 0.8402], ["O", 0.0048, 0.1935, 0.6144], ["O", 0.3941, 0.7681, 0.5493], ["O", 0.6437, 0.6174, 0.9937], ["O", 0.4922, 0.9082, 0.7086], ["Ga", 0.835, 0.6794, 0.7799], ["Ga", 0.352, 0.3782, 0.7839], ["Ga", 0.6508, 0.0995, 0.5078], ["O", 0.5456, 0.2044, 0.6146], ["Ga", 0.081, 0.8368, 0.7809], ["O", 0.0983, 0.9504, 0.7362], ["O", 0.3451, 0.4102, 0.8833], ["Ga", 0.7674, 0.9566, 0.5724], ["O", 0.491, 0.4981, 0.4912], ["O", 0.9862, 0.6736, 0.6068], ["O", 0.5053, 0.4721, 0.7518], ["O", 0.7746, 0.4624, 0.7073], ["O", 0.3286, 0.2027, 0.9228], ["Ga", 0.2179, 0.1384, 0.5184], ["O", 0.1971, 0.6044, 0.6289], ["O", 0.0304, 0.5356, 0.4742], ["O", 0.2214, 0.8119, 0.8157], ["O", 0.7729, 0.0363, 0.6251], ["O", 0.965, 0.1178, 0.6816], ["Ga", 0.8436, 0.7557, 0.6877], ["Ga", 0.3019, 0.6743, 0.6647], ["Ga", 0.651, 0.9989, 0.8329], ["O", 0.6075, 0.0101, 0.557], ["Mg", 0.3889, 0.6486, 0.5073], ["Ga", 0.4594, 0.2166, 0.697], ["Ga", 0.0551, 0.267, 0.5669], ["O", 0.1104, 0.4118, 0.591], ["O", 0.9507, 0.9385, 0.5905], ["O", 0.7768, 0.7929, 0.5643], ["O", 0.7537, 0.2093, 0.4798], ["O", 0.5227, 0.2083, 0.5252], ["Ga", 0.2224, 0.9782, 0.8248], ["Mg", 0.5801, 0.6616, 0.6373], ["O", 0.0838, 0.4766, 0.7526], ["Ga", 0.457, 0.9272, 0.7632], ["Ga", 0.3877, 0.8315, 0.9259], ["Mg", 0.6898, 0.0131, 0.7296], ["Mg", 0.1211, 0.6424, 0.503], ["O", 0.8857, 0.8835, 0.4453], ["O", 0.5405, 0.5879, 0.8341], ["Ga", 0.9961, 0.0763, 0.7344], ["O", 0.6921, 0.2956, 0.7847], ["O", 0.8431, 0.0841, 0.7533], ["Ga", 0.2556, 0.4235, 0.5637], ["O", 0.1787, 0.5335, 0.9563], ["Ga", 0.1977, 0.4223, 0.8622], ["O", 0.0031, 0.753, 0.5256], ["O", 0.5549, 0.1204, 0.8532], ["O", 0.0317, 0.0779, 0.8936], ["O", 0.0939, 0.3263, 0.8884], ["O", 0.3612, 0.3829, 0.9848], ["O", 0.2564, 0.6948, 0.4725], ["O", 0.5321, 0.6477, 0.6928], ["Ga", 0.2902, 0.6799, 0.5849], ["O", 0.0049, 0.4268, 0.6703], ["Ga", 0.1101, 0.6402, 0.9222], ["O", 0.9104, 0.3868, 0.9822], ["O", 0.9908, 0.1101, 0.4613], ["O", 0.0357, 0.7623, 0.9531], ["Ga", 0.4961, 0.4593, 0.8653], ["Ga", 0.4744, 0.6082, 0.7846], ["O", 0.2712, 0.0735, 0.8629], ["O", 0.3434, 0.8546, 0.9808], ["Ga", 0.8433, 0.7202, 0.5169], ["O", 0.4818, 0.7645, 0.7698], ["O", 0.9116, 0.3027, 0.5402], ["Mg", 0.6799, 0.4589, 0.7567], ["O", 0.4578, 0.3605, 0.6701], ["O", 0.8149, 0.0464, 0.8441], ["O", 0.339, 0.0985, 0.6918], ["O", 0.4163, 0.971, 0.616], ["Ga", 0.16, 0.1632, 0.918], ["O", 0.8526, 0.2789, 0.9041], ["O", 0.7457, 0.7151, 0.4742], ["O", 0.7346, 0.4664, 0.9466], ["O", 0.8656, 0.902, 0.9824], ["Ga", 0.9117, 0.912, 0.8371], ["O", 0.6796, 0.1005, 0.9799], ["Ga", 0.9514, 0.2728, 0.6592], ["Ga", 0.9765, 0.3836, 0.9243], ["Ga", 0.4617, 0.5012, 0.6993], ["O", 0.7286, 0.8429, 0.715], ["O", 0.3073, 0.5654, 0.7054], ["Ga", 0.6796, 0.1567, 0.6445], ["O", 0.5829, 0.0221, 0.4661], ["O", 0.6054, 0.1404, 0.6945], ["O", 0.9642, 0.553, 0.9105], ["O", 0.6511, 0.3851, 0.5622], ["O", 0.5591, 0.2663, 0.9431], ["O", 0.118, 0.1813, 0.7513], ["Ga", 0.2032, 0.5831, 0.7495], ["Ga", 0.9157, 0.1508, 0.5086], ["O", 0.6819, 0.6376, 0.7644], ["O", 0.9696, 0.8492, 0.672], ["O", 0.9524, 0.2466, 0.8178], ["O", 0.5929, 0.0054, 0.7793], ["Ga", 0.8673, 0.6547, 0.8764], ["O", 0.8609, 0.5961, 0.8253], ["Ga", 0.2676, 0.7184, 0.8587], ["O", 0.8579, 0.4798, 0.6108], ["O", 0.3965, 0.8669, 0.4466], ["Ga", 0.8266, 0.6541, 0.5962], ["O", 0.2484, 0.1354, 0.4654], ["O", 0.7539, 0.6908, 0.6451], ["O", 0.8722, 0.3774, 0.4436], ["Ga", 0.3846, 0.9502, 0.6694], ["O", 0.418, 0.4046, 0.573], ["O", 0.4114, 0.6779, 0.6243], ["Ga", 0.0361, 0.8087, 0.5773], ["Ga", 0.4114, 0.0926, 0.8902], ["O", 0.9427, 0.8076, 0.8779], ["Ga", 0.8367, 0.2295, 0.7781], ["Ga", 0.6989, 0.3298, 0.9175], ["Ga", 0.5945, 0.2597, 0.8273], ["O", 0.2528, 0.5743, 0.5426], ["O", 0.1746, 0.0181, 0.9507], ["Mg", 0.0681, 0.9043, 0.9162], ["O", 0.3663, 0.3507, 0.4496], ["O", 0.5111, 0.7324, 0.9483], ["O", 0.7859, 0.2806, 0.65], ["O", 0.2112, 0.2886, 0.5398], ["O", 0.3686, 0.2597, 0.7448], ["Ga", 0.9254, 0.17, 0.867], ["O", 0.4671, 0.9671, 0.915], ["O", 0.3194, 0.0082, 0.7771], ["Ga", 0.4848, 0.1063, 0.5715], ["O", 0.9057, 0.6477, 0.7271], ["O", 0.1974, 0.8231, 0.5844], ["O", 0.4647, 0.3516, 0.8206], ["Ga", 0.8095, 0.4195, 0.5574], ["O", 0.2049, 0.3501, 0.8101], ["Ga", 0.3386, 0.9059, 0.571], ["Ga", 0.2676, 0.1271, 0.7425], ["Ga", 0.9424, 0.041, 0.6316], ["Ga", 0.5302, 0.3699, 0.6123], ["Ga", 0.7568, 0.4449, 0.6536], ["Ga", 0.6207, 0.5957, 0.9379], ["Ga", 0.9394, 0.4807, 0.7209], ["Ga", 0.5241, 0.3708, 0.5275], ["O", 0.1368, 0.7286, 0.7412], ["O", 0.0686, 0.2532, 0.9571], ["O", 0.0603, 0.9727, 0.8157], ["O", 0.335, 0.055, 0.5483], ["O", 0.8161, 0.5785, 0.5446], ["O", 0.7033, 0.6647, 0.8954], ["Ga", 0.4024, 0.3537, 0.933], ["O", 0.9292, 0.3254, 0.7453], ["Ga", 0.5846, 0.7289, 0.8614]]}, "structure_after_r2scan": {"lattice_angstrom": [[11.361, 0.0, 0.0], [0.0, 11.361, 0.0], [0.0, 0.0, 33.223]], "sites_fractional": [["Ge", 0.9666, 0.0025, 0.4241], ["Ge", 0.2687, 0.247, 0.4274], ["Ge", 0.9809, 0.4837, 0.4287], ["Ge", 0.2731, 0.7798, 0.4253], ["Ge", 0.4901, 0.9776, 0.4251], ["Ge", 0.7702, 0.2694, 0.4262], ["Ge", 0.4583, 0.4763, 0.4348], ["Ge", 0.7786, 0.7753, 0.4256], ["Ge", 0.123, 0.3677, 0.3891], ["Ge", 0.3817, 0.1212, 0.3836], ["Ge", 0.123, 0.8899, 0.3879], ["Ge", 0.3687, 0.6245, 0.3861], ["Ge", 0.6171, 0.381, 0.3909], ["Ge", 0.8626, 0.1293, 0.3792], ["Ge", 0.6271, 0.8695, 0.3839], ["Ge", 0.8802, 0.626, 0.385], ["Ge", 0.0018, 0.2508, 0.3417], ["Ge", 0.2503, 0.002, 0.3418], ["Ge", 0.0051, 0.7538, 0.3432], ["Ge", 0.2452, 0.4943, 0.3436], ["Ge", 0.5038, 0.2527, 0.343], ["Ge", 0.7433, 0.9967, 0.3398], ["Ge", 0.5008, 0.744, 0.3423], ["Ge", 0.747, 0.5023, 0.3441], ["Ge", 0.125, 0.125, 0.2992], ["Ge", 0.375, 0.375, 0.2992], ["Ge", 0.125, 0.625, 0.2992], ["Ge", 0.375, 0.875, 0.2992], ["Ge", 0.625, 0.125, 0.2992], ["Ge", 0.875, 0.375, 0.2992], ["Ge", 0.625, 0.625, 0.2992], ["Ge", 0.875, 0.875, 0.2992], ["Ge", 0.0, 0.0, 0.2565], ["Ge", 0.25, 0.25, 0.2565], ["Ge", 0.0, 0.5, 0.2565], ["Ge", 0.25, 0.75, 0.2565], ["Ge", 0.5, 0.0, 0.2565], ["Ge", 0.75, 0.25, 0.2565], ["Ge", 0.5, 0.5, 0.2565], ["Ge", 0.75, 0.75, 0.2565], ["Ge", 0.125, 0.375, 0.2137], ["Ge", 0.375, 0.125, 0.2137], ["Ge", 0.125, 0.875, 0.2137], ["Ge", 0.375, 0.625, 0.2137], ["Ge", 0.625, 0.375, 0.2137], ["Ge", 0.875, 0.125, 0.2137], ["Ge", 0.625, 0.875, 0.2137], ["Ge", 0.875, 0.625, 0.2137], ["Ge", 0.0, 0.25, 0.171], ["Ge", 0.25, 0.0, 0.171], ["Ge", 0.0, 0.75, 0.171], ["Ge", 0.25, 0.5, 0.171], ["Ge", 0.5, 0.25, 0.171], ["Ge", 0.75, 0.0, 0.171], ["Ge", 0.5, 0.75, 0.171], ["Ge", 0.75, 0.5, 0.171], ["Ge", 0.125, 0.125, 0.1282], ["Ge", 0.375, 0.375, 0.1282], ["Ge", 0.125, 0.625, 0.1282], ["Ge", 0.375, 0.875, 0.1282], ["Ge", 0.625, 0.125, 0.1282], ["Ge", 0.875, 0.375, 0.1282], ["Ge", 0.625, 0.625, 0.1282], ["Ge", 0.875, 0.875, 0.1282], ["Ge", 0.0004, 0.0044, 0.0871], ["Ge", 0.2567, 0.2464, 0.083], ["Ge", 0.997, 0.5063, 0.0856], ["Ge", 0.2465, 0.7513, 0.0847], ["Ge", 0.493, 0.003, 0.0837], ["Ge", 0.7514, 0.2507, 0.0865], ["Ge", 0.4981, 0.4969, 0.0828], ["Ge", 0.7483, 0.7476, 0.0854], ["Ge", 0.1286, 0.383, 0.0468], ["Ge", 0.3749, 0.1194, 0.0329], ["Ge", 0.115, 0.8786, 0.044], ["Ge", 0.3684, 0.6263, 0.0408], ["Ge", 0.6277, 0.3627, 0.0407], ["Ge", 0.8828, 0.1334, 0.0447], ["Ge", 0.6211, 0.8742, 0.0447], ["Ge", 0.871, 0.6272, 0.0397], ["Ge", 0.9964, 0.2775, 0.0034], ["Ge", 0.2433, 0.9752, 0.9954], ["Ge", 0.9587, 0.7919, 0.0012], ["Ge", 0.2462, 0.4942, 0.9992], ["Ge", 0.5538, 0.2029, 0.9943], ["Ge", 0.7567, 0.0001, 0.0092], ["Ge", 0.5175, 0.7307, 0.0024], ["Ge", 0.7606, 0.4824, 0.9993], ["Ga", 0.0852, 0.8356, 0.6985], ["O", 0.6154, 0.3624, 0.8685], ["Ga", 0.0454, 0.3286, 0.7791], ["O", 0.2989, 0.5549, 0.7879], ["Ga", 0.5725, 0.759, 0.7295], ["O", 0.0409, 0.1433, 0.5375], ["O", 0.5794, 0.5006, 0.6378], ["O", 0.1584, 0.5878, 0.8684], ["Ga", 0.0259, 0.5425, 0.6242], ["O", 0.2378, 0.8357, 0.6781], ["O", 0.4903, 0.4939, 0.9203], ["O", 0.4041, 0.7535, 0.8735], ["O", 0.1976, 0.7876, 0.9072], ["O", 0.7864, 0.0593, 0.528], ["O", 0.8904, 0.8276, 0.79], ["O", 0.6501, 0.8472, 0.8394], ["O", 0.9744, 0.2201, 0.6123], ["O", 0.3716, 0.79, 0.5494], ["O", 0.6337, 0.6186, 0.9931], ["O", 0.4688, 0.9155, 0.7115], ["Ga", 0.8048, 0.6886, 0.7817], ["Ga", 0.3311, 0.3846, 0.7834], ["Ga", 0.6385, 0.111, 0.5044], ["O", 0.5224, 0.2185, 0.6112], ["Ga", 0.0552, 0.8434, 0.7816], ["O", 0.0716, 0.9561, 0.736], ["O", 0.3244, 0.4071, 0.8837], ["Ga", 0.74, 0.9703, 0.5716], ["O", 0.4741, 0.5175, 0.4896], ["O", 0.96, 0.6858, 0.6065], ["O", 0.4828, 0.4767, 0.7505], ["O", 0.749, 0.4717, 0.7077], ["O", 0.3129, 0.2015, 0.9241], ["Ga", 0.1949, 0.1587, 0.518], ["O", 0.1707, 0.6218, 0.6287], ["O", 0.0196, 0.5427, 0.4741], ["O", 0.1963, 0.8174, 0.8171], ["O", 0.7484, 0.0548, 0.6227], ["O", 0.9458, 0.1311, 0.6788], ["Ga", 0.8165, 0.7604, 0.6894], ["Ga", 0.2798, 0.6806, 0.6647], ["Ga", 0.6315, 0.0032, 0.8339], ["O", 0.584, 0.0254, 0.5547], ["Mg", 0.3724, 0.6739, 0.5058], ["Ga", 0.4292, 0.2231, 0.6964], ["Ga", 0.0267, 0.2914, 0.5642], ["O", 0.086, 0.4315, 0.5896], ["O", 0.9302, 0.9526, 0.5911], ["O", 0.7538, 0.8081, 0.5643], ["O", 0.7483, 0.2113, 0.4759], ["O", 0.5122, 0.2278, 0.5206], ["Ga", 0.1969, 0.9825, 0.8267], ["Mg", 0.5534, 0.6728, 0.6383], ["O", 0.0611, 0.4833, 0.7528], ["Ga", 0.4323, 0.9348, 0.7662], ["Ga", 0.3729, 0.8303, 0.9263], ["Mg", 0.662, 0.021, 0.7294], ["Mg", 0.1023, 0.6594, 0.5014], ["O", 0.8817, 0.8826, 0.4433], ["O", 0.5206, 0.5891, 0.8344], ["Ga", 0.9719, 0.0834, 0.7314], ["O", 0.6699, 0.2992, 0.7848], ["O", 0.819, 0.0921, 0.7503], ["Ga", 0.2305, 0.4425, 0.5614], ["O", 0.1662, 0.534, 0.9559], ["Ga", 0.1769, 0.4241, 0.8622], ["O", 0.9825, 0.765, 0.5266], ["O", 0.5312, 0.1236, 0.8534], ["O", 0.0141, 0.081, 0.894], ["O", 0.0622, 0.3341, 0.885], ["O", 0.348, 0.3844, 0.9851], ["O", 0.2387, 0.71, 0.471], ["O", 0.4995, 0.6593, 0.6934], ["Ga", 0.2681, 0.6991, 0.5842], ["O", 0.978, 0.4433, 0.6701], ["Ga", 0.0959, 0.6428, 0.9231], ["O", 0.901, 0.3908, 0.9809], ["O", 0.9866, 0.1021, 0.4634], ["O", 0.021, 0.7623, 0.9539], ["Ga", 0.4745, 0.461, 0.8655], ["Ga", 0.4584, 0.6131, 0.7845], ["O", 0.2486, 0.0731, 0.8659], ["O", 0.3311, 0.8558, 0.9803], ["Ga", 0.8229, 0.7341, 0.5169], ["O", 0.4552, 0.7719, 0.7719], ["O", 0.8824, 0.3202, 0.5388], ["Mg", 0.6558, 0.4628, 0.757], ["O", 0.4256, 0.3654, 0.669], ["O", 0.7924, 0.0536, 0.8437], ["O", 0.3118, 0.1017, 0.6931], ["O", 0.3957, 0.9698, 0.6198], ["Ga", 0.1468, 0.1543, 0.9203], ["O", 0.8342, 0.2842, 0.904], ["O", 0.732, 0.724, 0.4729], ["O", 0.7194, 0.4673, 0.9462], ["O", 0.8579, 0.9044, 0.9823], ["Ga", 0.8888, 0.9203, 0.8382], ["O", 0.668, 0.1006, 0.9796], ["Ga", 0.9236, 0.2893, 0.6595], ["Ga", 0.9564, 0.3919, 0.924], ["Ga", 0.4374, 0.5065, 0.6981], ["O", 0.7017, 0.8498, 0.7157], ["O", 0.2806, 0.5676, 0.7043], ["Ga", 0.6509, 0.1696, 0.6433], ["O", 0.5715, 0.024, 0.4658], ["O", 0.5755, 0.1476, 0.6927], ["O", 0.9467, 0.5606, 0.9104], ["O", 0.6224, 0.4077, 0.5626], ["O", 0.544, 0.2668, 0.9437], ["O", 0.0925, 0.1883, 0.7499], ["Ga", 0.1824, 0.5883, 0.7499], ["Ga", 0.8976, 0.1585, 0.5056], ["O", 0.6512, 0.6452, 0.7649], ["O", 0.9461, 0.843, 0.6735], ["O", 0.9325, 0.2502, 0.8164], ["O", 0.5701, 0.0123, 0.7805], ["Ga", 0.8482, 0.6604, 0.8774], ["O", 0.8362, 0.6032, 0.8261], ["Ga", 0.248, 0.7213, 0.8588], ["O", 0.8262, 0.4932, 0.6111], ["O", 0.3926, 0.8665, 0.4446], ["Ga", 0.8008, 0.6683, 0.5964], ["O", 0.2434, 0.1477, 0.467], ["O", 0.7266, 0.6999, 0.6456], ["O", 0.874, 0.3754, 0.4417], ["Ga", 0.3592, 0.9534, 0.672], ["O", 0.3914, 0.4122, 0.5707], ["O", 0.3872, 0.6833, 0.6235], ["Ga", 0.0143, 0.822, 0.5783], ["Ga", 0.3938, 0.0938, 0.8906], ["O", 0.9211, 0.8144, 0.8786], ["Ga", 0.8144, 0.2336, 0.7776], ["Ga", 0.6803, 0.3311, 0.9174], ["Ga", 0.5721, 0.2623, 0.8273], ["O", 0.2337, 0.5941, 0.5419], ["O", 0.1566, 0.0147, 0.9524], ["Mg", 0.0454, 0.9044, 0.9181], ["O", 0.3634, 0.3584, 0.4485], ["O", 0.4971, 0.7322, 0.9487], ["O", 0.7575, 0.2927, 0.6511], ["O", 0.1813, 0.3132, 0.5353], ["O", 0.3438, 0.2646, 0.7449], ["Ga", 0.9171, 0.1842, 0.8677], ["O", 0.4511, 0.964, 0.912], ["O", 0.2944, 0.0162, 0.7793], ["Ga", 0.4679, 0.1321, 0.5652], ["O", 0.8768, 0.6536, 0.7295], ["O", 0.1751, 0.8409, 0.5851], ["O", 0.4443, 0.3565, 0.8198], ["Ga", 0.7828, 0.4357, 0.5575], ["O", 0.1841, 0.3546, 0.8094], ["Ga", 0.3184, 0.9263, 0.5734], ["Ga", 0.2422, 0.1323, 0.7436], ["Ga", 0.9178, 0.069, 0.6266], ["Ga", 0.5026, 0.3832, 0.6108], ["Ga", 0.7281, 0.4572, 0.6542], ["Ga", 0.6041, 0.5957, 0.938], ["Ga", 0.9148, 0.4901, 0.7219], ["Ga", 0.5019, 0.3906, 0.5252], ["O", 0.1125, 0.733, 0.7431], ["O", 0.0605, 0.2566, 0.9556], ["O", 0.0367, 0.9794, 0.816], ["O", 0.3132, 0.0793, 0.5516], ["O", 0.7902, 0.5943, 0.5449], ["O", 0.6845, 0.6672, 0.8954], ["Ga", 0.3864, 0.3533, 0.9337], ["O", 0.9042, 0.3342, 0.7451], ["Ga", 0.5653, 0.7306, 0.8617]]}, "definitions": "The barrier for holes is the channel's valence edge less the insulator's, and that for electrons is the insulator's conduction edge less the channel's. By our own rule, the glass's valence edge passes over one filled level for every 20 anions, which in oxides usually puts it 0.2 to 0.7 eV under the highest, and with nitrogen can put it further. Its conduction edge passes over up to as many empty levels that are spread over fewer than ten atoms.", "run_times": ["r²SCAN and HSE06 on the channel's crystal in our DFT code (8 atoms): 44 s on 16 vCPUs (Intel Xeon).", "melt, quench and vibrations of the glass with PET-MAD, 6 runs (125 atoms): 1,055 to 1,255 s each on 4 vCPUs (Intel Xeon).", "r²SCAN relaxation of the glass in our DFT code, 6 runs (125 atoms): 165 to 654 s each on 16 vCPUs (AMD EPYC, Intel Xeon).", "levels of the glass in our DFT code, once with HSE06 and twice with dielectric-dependent PBE0, 6 runs (125 atoms): 412 to 789 s each on 16 vCPUs (AMD EPYC, Intel Xeon).", "melt and quench of the insulator on the channel with PET-MAD, 10 runs (256 atoms): 844 to 1,543 s each on 16 vCPUs (AMD EPYC, Intel Xeon).", "r²SCAN relaxation of the stack in our DFT code, 10 runs (256 atoms): 254 to 946 s each on 16 vCPUs (AMD EPYC, Intel Xeon)."]}